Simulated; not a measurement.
{"formula": "C15H13Cl2NOS", "space_group": "P-1", "property": "effective masses", "method": {"name": "r²SCAN+rVV10 without spin–orbit coupling or phonons, as the bare bands' conductivity masses, averaged over each edge's carriers at 300 K", "program": "The DFT code and BoltzTraP2 26.3.1"}, "notes": ["A carrier's mass is the harmonic mean over directions.", "The distance to the next band is the least at one k-point, among the states within 0.1 eV of the edge.", "Values are capped at 50 mₑ. A heavier mass is only rough, and the interpolation's noise can make it far too light.", "Coordinates of k are in the reciprocal axes of the conventional cell."], "caution": "Some of these results are doubtful; see the notes after them.", "values": {"electron_mass_mₑ": 3.3, "electron_masses_by_direction_mₑ": {"at 10° from [11−1]": 1.8, "at 28° from [101]": 3.9, "at 25° from the normal to the ac plane": 9.1}, "electron_density_of_states_mass_mₑ": 3.5, "effective_density_of_conduction_states_at_300_K_per_cm3": 1.6e+20, "conduction_bottom_at": "zone-boundary point k = (0.5, 0, 0.5)", "distance_to_the_next_conduction_band_eV": 0.1, "hole_mass_mₑ": 12, "hole_masses_by_direction_mₑ": {"at 18° from [1−11]": 6.6, "at 22° from [10−1]": 11, "at 29° from [111]": "over 50"}, "hole_density_of_states_mass_mₑ": 12, "effective_density_of_valence_states_at_300_K_per_cm3": 1.1e+21, "valence_top_at": "near k = (−0.06, 0.27, 0.14)", "distance_to_the_next_valence_band_eV": 0.0}, "structure": {"cell": {"a": 7.19, "b": 7.838, "c": 13.039, "alpha": 90.97, "beta": 78.8, "gamma": 73.45}, "sites": [["C", "2i", 0.0194, 0.277, 0.4426], ["C", "2i", 0.0675, 0.1313, 0.6093], ["C", "2i", 0.099, 0.365, 0.3655], ["C", "2i", 0.142, 0.2204, 0.517], ["C", "2i", 0.1365, 0.9741, 0.7648], ["C", "2i", 0.159, 0.8287, 0.929], ["C", "2i", 0.2011, 0.0477, 0.6765], ["C", "2i", 0.2318, 0.3474, 0.9398], ["C", "2i", 0.2495, 0.8992, 0.8411], ["C", "2i", 0.2561, 0.7605, 0.0073], ["C", "2i", 0.3142, 0.27, 0.4909], ["C", "2i", 0.4547, 0.6325, 0.1715], ["C", "2i", 0.447, 0.8997, 0.8368], ["C", "2i", 0.4561, 0.7559, 1.0006], ["C", "2i", 0.4526, 0.1695, 0.0867], ["H", "2i", -0.0181, 0.9748, 0.7808], ["H", "2i", 0.0057, 0.8311, 0.9355], ["H", "2i", 0.1217, 0.7492, 0.5518], ["H", "2i", 0.1614, 0.3834, 1.0223], ["H", "2i", 0.1792, 0.7085, 0.0735], ["H", "2i", 0.173, 0.4606, 0.8963], ["H", "2i", 0.193, 0.2314, 0.9127], ["H", "2i", 0.3034, 0.1615, 0.092], ["H", "2i", 0.354, 0.0476, 0.6554], ["H", "2i", 0.3251, 0.7409, 0.2101], ["H", "2i", 0.4076, 0.5144, 0.1574], ["H", "2i", 0.4436, 0.3996, 0.775], ["H", "2i", 0.478, 0.0413, 0.227], ["O", "2i", 0.1087, 0.8664, 0.374], ["N", "2i", 0.4437, 0.316, 0.925], ["S", "2i", 0.3257, 0.3842, 0.3797], ["Cl", "2i", 0.0036, 0.5448, 0.7366], ["Cl", "2i", 0.489, 0.759, 0.4488]], "relaxed_in": "r²SCAN+rVV10", "starting_structure": "a measured one from the Crystallography Open Database"}, "ground_state": {"method": "r²SCAN+rVV10", "program": "dft", "energy_above_hull_meV_per_atom": 274, "magnetic_order": "none"}, "notes_on_the_results": {"notes": ["Holes, whose edge lies at a point near k = (−0.06, 0.27, 0.14): 6.61 mₑ at 18° from [1−11], 10.6 at 22° from [10−1] and 97 at 29° from [111], with a harmonic mean of 11.7. Their density-of-states mass, with all bands and valleys, is 12.1 mₑ. At the edge's own wavevector, the next band lies 0.17 eV lower. Among the states within 0.1 eV of the edge, that vertical distance falls to zero.", "HSE06 puts the valence top at zone-boundary point k = (0.5, 0.5, 0.5), so the holes' masses may differ from these.", "The remaining notes are on the crystal's structure and ground state.", "Its volume ends 8% smaller than in the measured structure from which it began. The calculation leaves out thermal and zero-point expansion.", "In our tests on crystals of molecules, so narrow a gap in r²SCAN+rVV10 was typically 25 to 40% narrower than HSE06's, which may itself be too narrow."], "on_the_method": {"known_error": "We have no test on crystals of molecules or on bands as narrow as its electrons' and holes', whose masses depend strongly on the functional, and whose real carriers often hop as small polarons."}}, "run_times": {"this_property": ["r²SCAN+rVV10 single point with band energies, 6 runs (66 atoms, 18 k-points): from 8 s (bands at 1 k-point) to 82 s (bands at 265 k-points) on 16 vCPUs, summing to 4.7 min.", "BoltzTraP2, band interpolation and Boltzmann transport (66 atoms, 4 bands, 547 irreducible k-points): 5 s on 4 vCPUs (AMD EPYC).", "Together these used 76 vCPU-minutes."]}}